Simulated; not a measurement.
{"formula": "TlTaI6", "space_group": "C2/c", "property": "relaxed structure and formation energy", "method": {"name": "r²SCAN+rVV10", "program": "our DFT code"}, "notes": ["A learned potential took the relaxation's first steps, and DFT finished it. No distortion of lower symmetry was looked for, except any that an order of spins or orbitals brings, so the crystal may be unstable against one.", "The values with spin–orbit coupling rest on a further run, with no atom moved. All the others leave it out. In our tests on six compounds, our DFT code and VASP differed by 0.01 eV per atom on average in the coupling's effect on the formation energy.", "The hull is built from a list of measured and predicted phases of these elements, in the same method. Most of those were relaxed by a learned potential and then loosely by DFT, which in a few left the potential's cell as it was.", "In our tests the cohesive energies of 22 transition metals missed by 0.4 eV per atom on average, and a compound carries its elements' errors in proportion.", "Without spin–orbit coupling, which lowers free atoms of Tl, Pb, Bi and Po, the cohesive energy is too high.", "A label such as I1 counts that element's sites, in the structure's order.", "Our list of phases has no other structure of this formula, so none was compared.", "With spin–orbit coupling a gap in r²SCAN+rVV10 is usually too narrow, so it needn't be nearer the real one than the gap without."], "caution": "Some of these results are doubtful; see the notes after them.", "values": {"formation_energy_eV_per_atom": -0.578, "energy_above_hull_meV_per_atom": 0, "cohesive_energy_eV_per_atom": 3.0, "band_gap_eV": 1.07, "gap_is_direct": false, "least_direct_gap_eV": 1.1, "density_g_per_cm3": 6.07, "volume_Å3_per_atom": 39.24, "magnetic_order": "none", "formation_energy_with_spin_orbit_eV_per_atom": -0.549, "band_gap_with_spin_orbit_eV": 0.84, "least_direct_gap_with_spin_orbit_eV": 0.84, "dimensions_of_bonding": 3, "is_polar": false, "nearest_neighbours_Å": {"Ta–I": 2.74, "Tl–I": 3.51}, "neighbours": {"Tl": "10 I at 3.51 to 3.90 Å", "Ta": "6 I (2 at 2.74, 2 at 2.75 and 2 at 2.77 Å) [TaI₆ octahedron]", "I1": "1 Ta at 2.74 Å and 1 Tl at 3.51 Å (Ta–I–Tl 90°)", "I2": "1 Ta at 2.77 Å and 2 Tl at 3.63 and 3.90 Å", "I3": "1 Ta at 2.75 Å and 2 Tl at 3.51 and 3.75 Å"}, "lowest_mixture_of_other_formulas": [{"formula": "TaI5", "space_group": "Pnma", "share_of_atoms": 0.75, "formation_energy_eV_per_atom": -0.528, "structure_is_from": "the Materials Project"}, {"formula": "TlI", "space_group": "Cmcm", "share_of_atoms": 0.25, "formation_energy_eV_per_atom": -0.724, "structure_is_from": "the Materials Project"}], "energy_above_that_mixture_meV_per_atom": -2}, "structure": {"cell": {"a": 11.004, "b": 9.453, "c": 12.118, "beta": 95.02}, "sites": [["Tl", "4e", 0, 0.5255, 0.25], ["Ta", "4c", 0.25, 0.25, 0], ["I", "8f", 0.0221, 0.1684, 0.9147], ["I", "8f", 0.1834, 0.2131, 0.2132], ["I", "8f", 0.1794, 0.4707, 0.5007]], "relaxed_in": "r²SCAN+rVV10", "before_relaxation": {"source": "a calculated one from the Alexandria database", "space_group": "C2/c", "cell": {"a": 11.252, "b": 10.525, "c": 11.934, "beta": 92.26}, "sites": [["Tl", "4e", 0, 0.5416, 0.25], ["Ta", "4c", 0.25, 0.25, 0], ["I", "8f", 0.0219, 0.1853, 0.9268], ["I", "8f", 0.1853, 0.2269, 0.2199], ["I", "8f", 0.1871, 0.4941, 0.4999]]}}, "notes_on_the_results": {"notes": ["Through its 10 I, Tl shares faces with 2 Ta, edges with 2 Tl and 2 Ta, and corners with 4 Tl. Through its 6 I, Ta shares faces with 2 Tl, and edges with 2 Tl.", "The formation energy is relative to hcp Tl, bcc Ta and solid I₂.", "No moments survive from a start with parallel spins.", "The band gap is indirect, from a point near k = (0.09, 0, −0.29) to Γ. At their nearest, the two edges' k-points lie 0.16 Å⁻¹ apart. The least direct gap lies at Γ. Here k is in the reciprocal axes of the conventional cell.", "At its size, the gap in r²SCAN+rVV10 is typically 20 to 40% too narrow, by our tests, and can be under half the real one."], "on_the_method": {"known_error": "On compounds with a large volume per atom in our tests, it missed measured formation enthalpies by 0.06 eV per atom and volumes by 1.7% on average. Its competing phases and elements may have used any of our builds. Put on one zero, their energies agreed within 0.13 meV per atom in nine of ten, but about one magnetic run in fifty ended in another state."}}, "run_times": {"relaxation_and_ground_state": ["The learned potential PET-MAD, first guess at the structure, which DFT may not use (16 atoms): 12 s on 4 vCPUs (AMD EPYC).", "Our DFT code, r²SCAN+rVV10 single point (16 atoms, 16 k-points, spin-polarised): 9 s on 16 vCPUs (AMD EPYC).", "Our DFT code, r²SCAN+rVV10 single point (16 atoms, 16 k-points): 27 s on 4 vCPUs (Intel Xeon).", "Our DFT code, r²SCAN+rVV10 relaxation, 3 runs (16 atoms): from 11 s (16 k-points, 2 steps) to 24 s (75 k-points, 2 steps) on 16 vCPUs (Intel Xeon), summing to 51 s.", "Our DFT code, r²SCAN+rVV10 single point with band energies, 3 runs (16 atoms, 16 k-points): from 15 s (bands at 24 k-points) to 28 s (bands at 52 k-points) on 16 vCPUs (Intel Xeon), summing to 59 s.", "Our DFT code, r²SCAN+rVV10+SOC single point with band energies, 2 runs (16 atoms, 16 k-points): 25 s (with a search for the band edges over many further k-points) and 41 s (bands at 12 k-points) on 16 vCPUs (Intel Xeon).", "Together these used 52 vCPU-minutes."]}}